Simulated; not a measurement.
{"formula": "AgVF5", "space_group": "C2/c", "property": "Bader charges", "method": {"name": "r²SCAN+U (U = 1 eV on V), with Bader's analysis of the density", "program": "our DFT code", "known_error": "In our tests on over 100 crystals, our DFT code's and VASP's mean charges of an element differed by 0.01 e in the median, and by about 0.3 e at most, in perchlorates, where our DFT code's match a calculation with all the electrons."}, "notes": ["Sites are numbered by element in the order of the structure's list, and are given only where an element's atoms differ by 0.05 e or more.", "A Bader charge is not an oxidation state: in a salt it's usually smaller, and in an alloy it also counts how the atoms share the space.", "Our own script averages the atoms' charges, and gives any maximum of the density on a bond between two like atoms of a non-metal or metalloid to those atoms.", "The remaining notes are on the crystal's structure and ground state.", "In our tests on five chlorides and bromides, the gap in r²SCAN with a U was up to 1.5 eV too narrow. We have tested no fluoride, whose gap may be several eV too narrow.", "r²SCAN+U can choose the wrong magnetic order, or give one to a crystal that really has none.", "A U can give moments to a compound with one d electron that really has none, as it does the metal SrVO₃, and VO₂, whose ions really pair."], "values": {"mean_charges_e": {"Ag": 0.88, "V": 2.43, "F": -0.66}, "charges_of_unlike_sites_e": {"F1": -0.7, "F2": -0.61, "F3": -0.69}, "mean_basin_volumes_Å3": {"Ag": 19.9, "V": 6.6, "F": 14.9}}, "structure": {"cell": {"a": 7.625, "b": 8.066, "c": 7.473, "beta": 118.1}, "sites": [["Ag", "4a", 0, 0, 0], ["V", "4b", 0, 0.5, 0], ["F", "4e", 0, 0.4363, 0.25], ["F", "8f", 0.0462, 0.2913, 0.9612], ["F", "8f", 0.2265, 0.0378, 0.3585]], "relaxed_in": "r²SCAN+U (U = 1 eV on V)", "starting_structure": "a guess, made by putting other elements into another crystal's structure, and relaxing or resizing it with learned potentials"}, "ground_state": {"method": "r²SCAN+U", "program": "our DFT code", "energy_above_hull_meV_per_atom": 0, "magnetic_order": "antiferromagnetic"}, "run_times": {"this_property": ["Our DFT code, r²SCAN+U single point with Bader charges (14 atoms, 180 k-points, spin-polarised): 54 s on 16 vCPUs (AMD EPYC)."]}}